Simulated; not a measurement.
{"material": "amorphous SiO₂/largely crystalline HfO₂ with an oxide layer of 50% Ca and 50% Sc", "family": "dipole layers between amorphous silica and largely crystalline hafnia", "design": {"dopant": "Sc", "codopant": "Ca", "share": 50}, "added_cations_1e14_per_cm2": {"Ca": 3.63, "Sc": 3.63}, "method": "Learned potentials made this structure. NEP89 quenched the two films, and PET-MAD relaxed them, and then, with every mass set to 25 u, melted the middle of the stack at 5000 K, held it at 3200 K for 4.5 ps, cooled it to 1400 K in 9 ps and then to 100 K, and relaxed it. r²SCAN at 500 eV (PAW, Γ point, dipole correction) then relaxed it for up to 12 steps, towards 0.12 eV/Å. Atoms tagged 0 stayed where the potentials put them, and those tagged 2 moved as one body. The undoped stacks' and crystalline oxides' values were calculated beforehand in the DFT code, with the same PAW files. A threshold shift is the vacuum step of a blank, which is the same stack with a layer of HfO₂, less this stack's.", "check_against_measurements": "This method missed its check: for six elements, differences between mean shifts were 0.32 V off, where 0.25 was allowed and predicting no change gives 0.44. That supports a large change's direction, and not its size. The other quantities are unchecked. No measured shift was compared for Ca. Measured with Sc alone, in other stacks: −0.05 V for a whole film of its oxide, with fixed charge taken out (Adachi et al., ECS Transactions 11(4), 157, 2007).", "limits": "There is no silicon channel, gate metal or fixed charge, and the layer was put at the interface by hand. The potentials have no explicit long-range electrostatics. PET-MAD's energies favour large dipoles more than r²SCAN's do, so it probably exaggerates differences between layers. The slab's free faces can set its gap. The melt's height is fixed by an assumed volume for each oxide, which the added thickness mostly repeats.", "note": "This is one small glass. Its step scatters from glass to glass by 0.6 to 1.2 V, depending on the layer, so only the mean of many is a prediction. A state's shares are as the DFT code divides it among the atoms, and another division would give other shares.", "zero_of_the_shifts": "The blank only adds HfO₂ to HfO₂, which should shift nothing, yet its vacuum step lies 0.26 ± 0.05 V from that of the stack with no layer, for an unknown cause. So the zero of these shifts is unsure by about that much, and those from the blank were mostly more negative than the measured ones.", "threshold_shift_of_all_cells_V": {"mean": -0.496, "standard_error": 0.076, "cells": 128, "mean_from_the_stack_with_no_layer": -0.231}, "r2SCAN": {"vacuum_step_hafnia_less_silica_eV": -2.118, "slab_gap_eV": 3.405, "highest_filled_state_shares": {"O": 0.93, "Si": 0.04, "Hf": 0.0, "Sc": 0.0, "Ca": 0.02}, "lowest_empty_state_shares": {"O": 0.4, "Si": 0.0, "Hf": 0.6, "Sc": 0.01, "Ca": 0.0}, "threshold_shift_V": 0.222, "largest_force_left_eV_per_angstrom": 0.098, "dopants": {"Ca": {"effective_coordination_number": 4.65, "oxygen_bond_angstrom": 2.349, "share_of_its_oxygens_on_Si": 0.88, "share_of_its_oxygens_on_Hf": 0.19}, "Sc": {"effective_coordination_number": 4.71, "oxygen_bond_angstrom": 2.075, "share_of_its_oxygens_on_Si": 0.5, "share_of_its_oxygens_on_Hf": 0.56}}, "Si_O_Si_bridges": 40, "oxygens_on_one_Si": 16, "O_O_bonds": 0}, "structure_from_the_learned_potentials": {"cell_angstrom": [10.5, 10.5, 29.0], "elements": "O O O O Si Si O Si Si Si Si O O Si O O O O Si O O O Si O O O Si Si O Si Si Si Si O O O O Si O O O Si O Si O O O O Si O O O O O O Si Si O Si O O O O O Si O O O O Si O O Hf O O O O O O O O O O O O O O Hf O Hf O Hf O O Hf O O O O O Hf Hf O Hf O O O O O Hf O Hf Hf Hf O Hf O Hf O Hf O O O O O O Hf Hf Hf O Hf O O O Hf Hf Hf O O O O Hf Hf O O O O O Sc Ca Ca Sc O O Sc Ca Sc O Ca O O O", "tags": "111001101011111101001001001001000101011101111011100000110100111010100101112111121122211222112212121121212222222112221212121211122212112121121112111111111111111111", "positions_angstrom": [[1.622, 4.216, 11.397], [7.287, 7.793, 13.627], [1.898, 6.256, 13.028], [1.158, 9.436, 7.529], [10.282, 9.322, 8.336], [6.15, 6.634, 13.2], [3.279, 0.457, 13.206], [3.871, 9.848, 6.844], [1.474, 4.63, 12.98], [7.702, 5.45, 6.795], [4.521, 10.462, 9.516], [3.611, 6.992, 10.849], [1.05, 6.642, 10.65], [9.677, 9.966, 13.911], [5.531, 9.592, 13.484], [8.193, 3.476, 15.012], [6.388, 6.367, 6.596], [1.216, 0.474, 11.555], [8.786, 3.986, 9.188], [4.925, 8.612, 6.674], [10.262, 4.6, 9.473], [4.45, 1.598, 9.165], [5.206, 7.167, 7.357], [9.106, 0.998, 11.19], [5.641, 7.363, 8.922], [8.546, 9.056, 5.756], [6.85, 9.222, 14.347], [4.771, 2.083, 7.652], [7.656, 3.997, 6.061], [1.141, 5.088, 10.092], [1.164, 9.407, 5.918], [3.706, 4.853, 8.252], [9.131, 0.048, 6.159], [4.771, 5.031, 9.52], [3.899, 6.18, 7.316], [8.12, 3.5, 10.553], [9.299, 10.493, 7.788], [7.003, 4.583, 15.029], [5.862, 1.415, 17.454], [10.22, 8.743, 14.831], [9.624, 7.906, 7.875], [10.201, 10.36, 11.23], [2.142, 8.649, 12.265], [4.555, 1.265, 16.492], [6.048, 10.139, 9.586], [0.422, 7.996, 5.51], [3.742, 10.17, 10.888], [5.973, 6.574, 11.569], [5.05, 6.506, 10.214], [3.931, 3.467, 7.42], [6.352, 2.299, 7.52], [4.395, 0.877, 6.609], [0.125, 0.099, 5.452], [2.744, 9.601, 5.659], [8.081, 10.23, 14.172], [2.565, 10.184, 11.934], [9.46, 7.758, 6.24], [9.824, 9.273, 12.411], [7.792, 2.586, 6.866], [8.871, 6.288, 6.019], [7.082, 5.302, 13.519], [5.496, 4.078, 15.264], [5.773, 1.544, 12.428], [8.246, 1.367, 5.877], [4.955, 0.626, 13.396], [8.867, 2.793, 8.077], [2.508, 3.848, 13.953], [2.251, 5.004, 8.951], [7.91, 5.144, 8.401], [2.23, 7.155, 11.668], [3.472, 9.816, 8.432], [10.43, 9.448, 9.911], [1.825, 2.698, 17.86], [3.385, 4.377, 17.87], [1.633, 9.506, 23.545], [5.89, 5.986, 19.686], [4.93, 6.841, 14.237], [0.836, 4.543, 17.87], [3.384, 5.979, 19.907], [6.875, 6.008, 23.548], [8.62, 9.481, 19.84], [6.209, 4.207, 17.981], [1.947, 7.755, 21.728], [9.69, 9.511, 23.495], [9.687, 6.015, 23.503], [3.505, 7.754, 18.067], [1.124, 0.716, 17.881], [5.728, 0.758, 23.116], [4.478, 4.265, 21.535], [8.32, 6.011, 22.026], [3.376, 9.613, 19.854], [4.884, 7.747, 19.482], [4.477, 0.758, 21.53], [7.203, 4.26, 21.732], [7.314, 5.977, 18.08], [7.202, 0.759, 21.732], [2.848, 6.25, 16.11], [4.433, 6.018, 23.493], [8.594, 5.976, 19.799], [0.549, 2.554, 19.489], [5.731, 4.259, 23.12], [4.719, 0.803, 19.445], [7.201, 7.76, 21.734], [4.754, 4.224, 19.425], [1.95, 0.758, 21.728], [9.73, 0.759, 21.542], [9.689, 2.509, 23.497], [6.876, 9.51, 23.548], [1.948, 4.262, 21.722], [3.065, 9.507, 22.012], [4.434, 9.51, 23.485], [10.009, 0.702, 19.372], [2.178, 9.478, 18.08], [0.485, 0.757, 23.123], [9.729, 4.262, 21.543], [5.727, 7.759, 23.12], [0.647, 9.463, 19.569], [0.486, 4.258, 23.124], [8.602, 7.775, 17.876], [0.483, 7.756, 23.126], [0.655, 6.128, 19.722], [1.632, 6.004, 23.546], [5.953, 9.608, 19.28], [1.632, 2.511, 23.539], [6.495, 9.179, 15.936], [3.361, 2.413, 19.655], [7.387, 2.558, 18.311], [3.068, 6.009, 22.015], [8.318, 9.51, 22.024], [4.435, 2.51, 23.484], [10.018, 4.352, 19.471], [6.876, 2.509, 23.544], [8.462, 0.714, 17.925], [3.819, 0.241, 17.574], [8.32, 2.509, 22.022], [9.969, 7.802, 19.414], [3.067, 2.511, 22.01], [5.94, 2.446, 19.78], [8.606, 2.508, 19.912], [9.73, 7.756, 21.542], [8.763, 4.115, 17.846], [2.174, 6.066, 18.271], [7.376, 9.36, 17.856], [4.477, 7.758, 21.532], [10.323, 0.918, 13.959], [0.768, 2.795, 16.159], [10.424, 4.384, 13.395], [3.378, 2.38, 16.34], [3.636, 4.405, 15.572], [8.921, 2.696, 12.742], [6.969, 1.462, 10.438], [1.132, 7.586, 15.642], [7.46, 5.752, 16.065], [2.675, 8.974, 15.978], [4.296, 7.776, 16.018], [1.767, 1.686, 14.532], [9.916, 4.211, 15.968], [6.023, 7.558, 17.74], [9.344, 6.649, 13.652], [4.995, 1.001, 14.998], [10.428, 6.037, 15.499], [0.935, 7.759, 17.705]]}, "structure_after_r2SCAN": {"cell_angstrom": [10.5, 10.5, 29.0], "elements": "O O O O Si Si O Si Si Si Si O O Si O O O O Si O O O Si O O O Si Si O Si Si Si Si O O O O Si O O O Si O Si O O O O Si O O O O O O Si Si O Si O O O O O Si O O O O Si O O Hf O O O O O O O O O O O O O O Hf O Hf O Hf O O Hf O O O O O Hf Hf O Hf O O O O O Hf O Hf Hf Hf O Hf O Hf O Hf O O O O O O Hf Hf Hf O Hf O O O Hf Hf Hf O O O O Hf Hf O O O O O Sc Ca Ca Sc O O Sc Ca Sc O Ca O O O", "tags": "111001101011111101001001001001000101011101111011100000110100111010100101112111121122211222112212121121212222222112221212121211122212112121121112111111111111111111", "positions_angstrom": [[1.6, 4.251, 11.365], [7.469, 7.677, 13.446], [1.878, 6.271, 13.037], [1.158, 9.436, 7.529], [10.282, 9.322, 8.336], [6.38, 6.467, 13.043], [3.572, 0.47, 13.067], [3.871, 9.848, 6.844], [1.552, 4.613, 12.952], [7.702, 5.45, 6.795], [4.617, 10.455, 9.421], [3.701, 6.887, 10.91], [1.116, 6.69, 10.638], [9.88, 9.883, 13.869], [5.757, 9.506, 13.21], [8.396, 3.29, 14.941], [6.388, 6.367, 6.596], [1.456, 0.424, 11.504], [8.786, 3.986, 9.188], [4.925, 8.612, 6.674], [10.244, 4.664, 9.463], [4.45, 1.598, 9.165], [5.206, 7.167, 7.357], [9.325, 0.984, 11.146], [5.641, 7.363, 8.922], [8.546, 9.056, 5.756], [7.017, 9.109, 14.141], [4.771, 2.083, 7.652], [7.656, 3.997, 6.061], [1.132, 5.137, 10.067], [1.164, 9.407, 5.918], [3.706, 4.853, 8.252], [9.131, 0.048, 6.159], [4.801, 4.986, 9.484], [3.899, 6.18, 7.316], [8.159, 3.45, 10.542], [9.299, 10.493, 7.788], [7.284, 4.463, 14.878], [6.174, 1.38, 17.199], [10.421, 8.644, 14.771], [9.624, 7.906, 7.875], [10.411, 10.34, 11.211], [2.339, 8.628, 12.294], [4.894, 1.189, 16.212], [6.143, 10.156, 9.29], [0.422, 7.996, 5.51], [3.999, 10.015, 10.84], [6.134, 6.439, 11.441], [5.107, 6.442, 10.178], [3.931, 3.467, 7.42], [6.352, 2.299, 7.52], [4.395, 0.877, 6.609], [0.125, 0.099, 5.452], [2.744, 9.601, 5.659], [8.271, 10.101, 14.112], [2.811, 10.127, 11.867], [9.46, 7.758, 6.24], [10.041, 9.232, 12.363], [7.792, 2.586, 6.866], [8.871, 6.288, 6.019], [7.353, 5.156, 13.344], [5.78, 3.98, 15.092], [6.123, 1.472, 12.206], [8.246, 1.367, 5.877], [5.265, 0.573, 13.161], [8.867, 2.793, 8.077], [2.698, 3.852, 13.787], [2.251, 5.004, 8.951], [7.91, 5.144, 8.401], [2.307, 7.142, 11.665], [3.472, 9.816, 8.432], [10.538, 9.425, 9.89], [2.204, 2.572, 17.601], [3.804, 4.277, 17.571], [2.038, 9.396, 23.257], [6.296, 5.863, 19.438], [5.161, 6.638, 14.078], [1.273, 4.413, 17.644], [3.791, 5.88, 19.617], [7.281, 5.898, 23.259], [8.988, 9.364, 19.542], [6.621, 4.121, 17.702], [2.353, 7.645, 21.44], [10.096, 9.401, 23.207], [10.092, 5.905, 23.214], [3.919, 7.671, 17.789], [1.475, 0.598, 17.621], [6.133, 0.648, 22.828], [4.883, 4.155, 21.247], [8.725, 5.901, 21.738], [3.765, 9.511, 19.578], [5.282, 7.638, 19.212], [4.883, 0.648, 21.242], [7.608, 4.15, 21.444], [7.73, 5.869, 17.852], [7.607, 0.649, 21.443], [3.143, 6.176, 15.893], [4.839, 5.908, 23.205], [9.004, 5.877, 19.534], [0.937, 2.432, 19.237], [6.137, 4.149, 22.831], [5.11, 0.714, 19.148], [7.607, 7.65, 21.446], [5.162, 4.119, 19.132], [2.356, 0.648, 21.44], [10.135, 0.649, 21.253], [10.095, 2.399, 23.208], [7.282, 9.4, 23.26], [2.353, 4.152, 21.434], [3.471, 9.397, 21.724], [4.84, 9.4, 23.197], [10.38, 0.599, 19.081], [2.546, 9.382, 17.827], [0.89, 0.647, 22.834], [10.134, 4.152, 21.254], [6.132, 7.649, 22.832], [1.022, 9.37, 19.33], [0.891, 4.148, 22.835], [9.008, 7.675, 17.588], [0.888, 7.646, 22.838], [1.053, 6.027, 19.461], [2.037, 5.894, 23.258], [6.334, 9.52, 19.011], [2.038, 2.401, 23.251], [6.583, 9.011, 15.706], [3.753, 2.313, 19.372], [7.78, 2.453, 18.001], [3.473, 5.899, 21.726], [8.723, 9.4, 21.736], [4.84, 2.4, 23.196], [10.434, 4.242, 19.197], [7.281, 2.399, 23.255], [8.809, 0.592, 17.626], [4.18, 0.144, 17.294], [8.725, 2.399, 21.734], [10.378, 7.694, 19.124], [3.472, 2.401, 21.722], [6.347, 2.348, 19.499], [8.994, 2.384, 19.614], [10.135, 7.646, 21.254], [9.162, 4.029, 17.595], [2.561, 5.969, 17.991], [7.756, 9.231, 17.609], [4.882, 7.648, 21.244], [10.488, 0.844, 13.908], [1.061, 2.653, 15.971], [10.558, 4.243, 13.468], [3.681, 2.257, 16.024], [3.932, 4.37, 15.342], [8.896, 2.602, 12.668], [7.261, 1.325, 10.174], [1.481, 7.482, 15.369], [7.848, 5.686, 15.794], [2.999, 8.892, 15.724], [4.629, 7.748, 15.791], [1.965, 1.666, 14.254], [10.238, 4.08, 15.706], [6.472, 7.449, 17.546], [9.482, 6.596, 13.743], [5.437, 0.934, 14.75], [10.766, 5.954, 15.446], [1.334, 7.671, 17.476]]}, "run_times": ["melt and quench of 2 cells with the learned potential PET-MAD, 64 runs (162 atoms): 2,606 to 8,072 s each on 4 vCPUs (AMD EPYC, Intel Xeon).", "r²SCAN relaxation, 128 runs (162 atoms): 84 to 991 s each on 16 vCPUs (AMD EPYC, Intel Xeon).", "HSE06 single point, 4 runs (162 atoms): 425 to 813 s each on 16 vCPUs (AMD EPYC, Intel Xeon)."]}